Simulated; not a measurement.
{"formula": "SrBiCuS3", "space_group": "Pnma", "property": "relaxed structure and formation energy", "method": {"name": "r²SCAN", "program": "dft", "known_error": "On compounds other than oxides and halides in our tests, it missed measured formation enthalpies by 0.06 eV per atom and volumes by 1.6% on average. Its competing phases and elements may have used any of our builds. Put on one zero, their energies agreed within 0.13 meV per atom in nine of ten, but about one magnetic run in fifty ended in another state."}, "notes": ["A learned potential took the relaxation's first steps, and DFT finished it. No distortion of lower symmetry was looked for, except any that an order of spins or orbitals brings, so the crystal may be unstable against one.", "The values with spin–orbit coupling rest on a further run, with no atom moved. All the others leave it out. In our tests on four compounds of Pb, formation energies lay 0.12 eV per atom below measured enthalpies on average without the coupling, and 0.03 below with it.", "The hull is built from a list of measured and predicted phases of these elements, in the same method. Most of those were relaxed by a learned potential and then loosely by DFT, which in a few left the potential's cell as it was.", "In our tests the cohesive energies of 22 transition metals missed by 0.4 eV per atom on average, and a compound carries its elements' errors in proportion.", "Without spin–orbit coupling, which lowers free atoms of Tl, Pb, Bi and Po, the cohesive energy is too high.", "A label such as S1 counts that element's sites, in the structure's order.", "Our list of phases has no other structure of this formula, so none was compared.", "r²SCAN puts Cu's and Ag's filled d levels too high, so such a compound's gap is typically 0.6 to 1.1 eV too narrow, and can close.", "With spin–orbit coupling a gap in r²SCAN is usually too narrow, so it needn't be nearer the real one than the gap without."], "values": {"formation_energy_eV_per_atom": -1.068, "energy_above_hull_meV_per_atom": 0, "cohesive_energy_eV_per_atom": 3.87, "band_gap_eV": 1.29, "gap_is_direct": true, "least_direct_gap_eV": 1.29, "density_g_per_cm3": 5.62, "volume_Å3_per_atom": 22.45, "magnetic_order": "none", "formation_energy_with_spin_orbit_eV_per_atom": -1.015, "band_gap_with_spin_orbit_eV": 0.76, "least_direct_gap_with_spin_orbit_eV": 0.76, "dimensions_of_bonding": 3, "is_polar": false, "nearest_neighbours_Å": {"Cu–S": 2.3, "Bi–S": 2.64, "Sr–S": 3.02}, "neighbours": {"Sr": "7 S at 3.02 to 3.14 Å [1 more S at 3.73 Å]", "Bi": "6 S (5 at 2.64 to 2.88 and 1 at 3.25 Å) [1 more S at 3.57 Å]", "Cu": "4 S (1 at 2.30, 2 at 2.32 and 1 at 2.47 Å) [CuS₄, with angles of 97, 112, 114 and 120°]", "S1": "1 Cu at 2.47 Å, 3 Bi (2 at 2.80 and 1 at 3.25 Å) and 2 Sr at 3.14 Å", "S2": "2 Cu at 2.32 Å (120° apart), 1 Bi at 2.64 Å and 2 Sr at 3.02 Å", "S3": "1 Cu at 2.30 Å, 2 Bi at 2.88 Å and 3 Sr (2 at 3.05 and 1 at 3.10 Å)"}, "shortest_distances_of_other_pairs_Å": {"Sr–Cu": 3.3, "Bi–Cu": 3.57}, "lowest_mixture_of_other_formulas": [{"formula": "Sr4Bi6S13", "space_group": "P2_1/m", "share_of_atoms": 0.639, "formation_energy_eV_per_atom": -1.153, "structure_is_by_analogy": true}, {"formula": "Cu3S2", "space_group": "P-42_1m", "share_of_atoms": 0.208, "formation_energy_eV_per_atom": -0.267, "structure_is_by_analogy": true}, {"formula": "SrS", "space_group": "Fm-3m", "share_of_atoms": 0.111, "formation_energy_eV_per_atom": -2.464, "structure_is_from": "the Materials Project"}, {"formula": "Cu", "share_of_atoms": 0.042}], "energy_above_that_mixture_meV_per_atom": -2}, "structure": {"cell": {"a": 11.722, "b": 4.022, "c": 11.429}, "sites": [["Sr", "4c", 0.1771, 0.25, 0.0048], ["Bi", "4c", 0.4824, 0.25, 0.8135], ["Cu", "4c", 0.2676, 0.25, 0.2831], ["S", "4c", 0.1261, 0.25, 0.443], ["S", "4c", 0.2869, 0.25, 0.6989], ["S", "4c", 0.4515, 0.25, 0.354]], "relaxed_in": "r²SCAN", "before_relaxation": {"source": "a guess, made by putting other elements into another crystal's structure, and relaxing or resizing it with learned potentials", "space_group": "Pnma", "cell": {"a": 11.711, "b": 4.015, "c": 11.563}, "sites": [["Sr", "4c", 0.1763, 0.25, 0.0031], ["Bi", "4c", 0.479, 0.25, 0.8114], ["Cu", "4c", 0.2708, 0.25, 0.2817], ["S", "4c", 0.128, 0.25, 0.4402], ["S", "4c", 0.2854, 0.25, 0.6963], ["S", "4c", 0.4526, 0.25, 0.3556]]}}, "notes_on_the_results": {"notes": ["Through its 7 S, Sr shares faces with 2 Sr, edges with 2 Sr, 4 Bi and 3 Cu, and corners with 6 Bi and 3 Cu. Through its 6 S, Bi shares edges with 4 Sr, 4 Bi and 2 Cu, and corners with 6 Sr and 3 Cu. Through its 4 S, Cu shares edges with 3 Sr and 2 Bi, and corners with 3 Sr, 3 Bi and 2 Cu (Cu–S–Cu 120°).", "The formation energy is relative to fcc Sr (ferromagnetic in r²SCAN, unlike the real metal; the moments lower that metal by about 8 meV per Sr atom), rhombohedral Bi, fcc Cu and orthorhombic S₈.", "The relaxed crystal is itself among the listed phases, one built by analogy with a form of SrLaCuS₃.", "No moments survive from a start with parallel spins.", "The band gap is direct, at Γ."]}, "run_times": {"relaxation_and_ground_state": ["The learned potential PET-MAD, first guess at the structure, which DFT may not use (24 atoms): 10 s on 4 vCPUs (AMD EPYC).", "r²SCAN single point, 2 runs (24 atoms): 21 s (12 k-points) and 29 s (20 k-points, spin-polarised) on 4 vCPUs (AMD EPYC).", "r²SCAN single point (24 atoms, 84 k-points): 14 s on 16 vCPUs (AMD EPYC).", "r²SCAN relaxation (24 atoms, 20 k-points, 7 steps): 18 s on 16 vCPUs (AMD EPYC).", "r²SCAN single point with band energies (24 atoms, 20 k-points, bands at 58 k-points): 21 s on 16 vCPUs (AMD EPYC).", "r²SCAN single point with band energies (24 atoms, 20 k-points, bands at 4 k-points): 25 s on 4 vCPUs (AMD EPYC).", "r²SCAN+SOC single point with band energies, 2 runs (24 atoms, 12 k-points): 28 s (bands at 11 k-points) and 39 s (with a search for the band edges over many further k-points) on 16 vCPUs (AMD EPYC).", "Together these used 38 vCPU-minutes."]}}